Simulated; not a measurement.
{"formula": "ZnRuO4", "space_group": "P2/c", "property": "Mössbauer parameters", "of": {"nucleus": "99Ru"}, "method": {"name": "r²SCAN", "program": "dft", "known_error": "In our tests its isomer shifts missed 11 measured ones by 0.06 mm/s on average, of a range of 1.9."}, "notes": ["The parameters are for atoms at rest. Velocities are for the γ ray of 89.4 keV. The coupling is eQVzz, for the excited level's tabulated quadrupole moment Q of +231 mb (Stone, IAEA, INDC(NDS)-0833, 2021).", "The hyperfine field rests on the calculated magnetic order, leaves out its orbital and dipolar parts, which can be as large, and isn't given as a value. In our tests on two oxides, with parallel spins, it was 0.9 and 2.9 times the measured one.", "The isomer shift is against Ru metal, from the density at the nucleus by a straight line that is fitted to the measured shifts of 11 sites. Four of those are complex ions, which we calculated in salts of our own choice. We haven't compared this nucleus's calculated couplings with measured ones.", "The gradients are those of the magnetic state, whose order, uneven filling of the orbitals or slight distortion can give a site a gradient or an asymmetry that the structure's symmetry forbids.", "The gradient at Ru depends on how its open d shell is filled, which spin–orbit coupling, left out here, can change. In our tests on four salts of Fe with nearly degenerate d orbitals, the splittings were mostly 1.6 to 3 times too large.", "The remaining notes are on the crystal's structure and ground state.", "r²SCAN can choose the wrong magnetic order, or give one to a crystal that really has none."], "caution": "The crystal's structure or ground state is in some doubt; see the notes after the results.", "values": {"sites": {"Ru": {"isomer_shift_mm_per_s": 0.26, "quadrupole_coupling_mm_per_s": -0.75, "Vzz_1e21_V_per_m2": -9.73, "asymmetry": 0.08, "Vzz_axis": "at 73° to its shortest bond (to O)", "contact_hyperfine_field_T": null}}}, "structure": {"cell": {"a": 4.575, "b": 5.546, "c": 5.027, "beta": 92.31}, "sites": [["Zn", "2e", 0, 0.1709, 0.25], ["Ru", "2f", 0.5, 0.6625, 0.25], ["O", "4g", 0.2374, 0.1314, 0.6033], ["O", "4g", 0.2838, 0.3869, 0.0706]], "relaxed_in": "r²SCAN", "starting_structure": "a calculated one from the Open Quantum Materials Database"}, "ground_state": {"method": "r²SCAN", "program": "dft", "energy_above_hull_meV_per_atom": 45, "magnetic_order": "antiferromagnetic"}, "notes_on_the_results": {"notes": ["At Ru the calculation gives a contact hyperfine field of size 28.2 T.", "By Löwdin's projections, Ru's d orbitals hold 5.91 electrons, and dxy + dx²−y² − (dxz + dyz)/2 − dz² is −0.24, with z along the axis of Vzz. These counts move charge from anions to cations, so they compare only between sites with like neighbours, and to about 0.03 electron. A positive imbalance makes Vzz more positive, but uneven p orbitals, which aren't counted, often outweigh it.", "The remaining notes are on the crystal's structure and ground state.", "In its magnetic order, a distortion strains the crystal by up to 0.2% and shifts atoms by up to 0.01 Å, which is averaged out in the structure that is given.", "Without a U, the gap in r²SCAN of a compound with moments on an open d shell can be several times too narrow.", "The ground state leaves out spin–orbit coupling, which is strong on Ru, and can change or remove the moments, and with them the order and any gap."]}, "run_times": {"this_property": ["r²SCAN single point with electric field gradients (24 atoms, 192 k-points, spin-polarised): 64 s on 16 vCPUs (AMD EPYC).", "r²SCAN single point (24 atoms, 192 k-points, spin-polarised): 75 s on 16 vCPUs (AMD EPYC).", "Together these used 37 vCPU-minutes."]}}